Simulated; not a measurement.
{"formula": "Sc6RuSb2", "space_group": "P-62m", "property": "magnetic moments under pressure", "method": {"name": "r²SCAN, from cells of slightly less and more volume with the shape and atoms relaxed, at 0 K", "program": "dft", "known_error": "In our tests of r²SCAN on three strongly magnetic metals, the net moment's fall with pressure was within 12% of the measured one in two of them, but three times too small in YFe₂, and in 29 crystals whose d ln m/d ln V was 1 or more, another meta-GGA found no magnetic order in half, and typically differed by a factor of two in the rest."}, "notes": ["The values leave out spin–orbit coupling."], "caution": "The crystal's structure or ground state is in some doubt; see the notes after the results.", "values": {"log_moment_slope_with_log_volume": 1.21, "hydrostatic_bulk_modulus_GPa": 80.8}, "structure": {"cell": {"a": 7.653, "c": 3.955}, "sites": [["Sc", "3f", 0.3926, 0, 0], ["Sc", "3g", 0.7641, 0, 0.5], ["Ru", "1a", 0, 0, 0], ["Sb", "2d", "1/3", "2/3", 0.5]], "relaxed_in": "r²SCAN", "starting_structure": "a calculated one from the Open Quantum Materials Database"}, "ground_state": {"method": "r²SCAN", "program": "dft", "energy_above_hull_meV_per_atom": 12, "magnetic_order": "ferrimagnetic", "kind_of_order_is_decided_in_this_method": false}, "notes_on_the_results": {"notes": ["With 2% less and more volume (steps of 0.02 in ln V), and the shape and atoms relaxed, in the same magnetic order, the pressure changes by +1.68 and −1.55 GPa, which is a bulk modulus of 80.8 GPa. Each 1% of volume changes a by 0.29% and c by 0.41%.", "The integral of the spin density's size, which is 0.18 μB per atom, changes by −2.46% when squeezed and by +2.39% when stretched, so d ln m/d ln V is 1.21. The net moment changes by +0.002 and 0.000 μB per formula unit.", "The remaining notes are on the crystal's structure and ground state.", "The magnetic order is undecided, since the lowest states are too close to rank with confidence. DFT often gives a metal weak moments that the real one lacks, so this one's may not be real."]}, "run_times": {"this_property": ["r²SCAN relaxation in a fixed cell, 8 runs (9 atoms, 637 k-points, spin-polarised): from 78 s (4 steps) to 4.3 min (5 steps) on 16 vCPUs, summing to 20 min."]}}